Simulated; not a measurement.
{"formula": "In4Se3", "space_group": "Pnnm", "property": "a calculation that gave no result", "of": {"calculation": "a search for hops in a learned potential", "settings": {"ion": "Se", "by": "interstitial"}}, "method": {"name": "a search for hops in a learned potential, for the crystal as relaxed in r²SCAN+rVV10", "program": "UPET 0.3.1, and the DFT code"}, "caution": "The crystal's structure or ground state is in some doubt; see the notes after the results.", "structure": {"cell": {"a": 12.369, "b": 15.302, "c": 4.099}, "sites": [["In", "4g", 0.0251, 0.1865, 0], ["In", "4g", 0.1048, 0.4253, 0], ["In", "4g", 0.1434, 0.0327, 0], ["In", "4g", 0.1607, 0.7099, 0], ["Se", "4g", 0.3432, 0.4241, 0], ["Se", "4g", 0.3484, 0.0957, 0], ["Se", "4g", 0.3609, 0.7704, 0]], "relaxed_in": "r²SCAN+rVV10", "starting_structure": "a calculated one from the Materials Project"}, "ground_state": {"method": "r²SCAN+rVV10", "program": "dft", "energy_above_hull_meV_per_atom": 9, "magnetic_order": "none"}, "notes_on_the_results": {"notes": ["No barrier is given for interstitial Se, since the learned potential PET-MAD lets the extra Se bond to another, as a neutral atom would and an ion wouldn't, so it may have missed the ion's own hops. So DFT had no sound path to calculate. The search ran in the learned potential PET-MAD, in a supercell of 84 atoms that repeats every 12.3 Å, with the crystal's lattice held. The interstitial and its saddles were then relaxed again in a cell of 168 atoms (17.4 Å), whose energies are given. The potential has no notion of charge. The interstitial can rest in several forms. Form A is at (0.04, 0.08, 0.21), with 3 In at 2.49 to 2.79 Å and 3 Se at 3.18 to 3.65 Å. Form B, which is 0.22 eV higher, is at (0.04, 0.45, 0.11), with 2 In at 2.46 to 2.82 Å, 2 more In at 3.00 to 3.05 Å and 5 Se at 3.27 to 3.73 Å (1 atom of In has moved 1.6 Å). Form C, which is 0.41 eV higher, is at (0.05, 0.75, 0.20), with 2 In at 2.48 to 2.51 Å, 1 more In at 3.03 Å and 3 Se at 3.09 to 3.36 Å (1 atom of In has moved 1.1 Å). Form D, which is 0.53 eV higher, is at (0.46, 0.03, 0.00), with 4 In at 2.93 to 3.09 Å and 1 Se at 2.36 Å. Form E, which is 0.55 eV higher, is at (0.39, 0.29, 0.29), with 2 In at 2.46 to 2.50 Å and 1 Se at 2.90 Å. Form F, which is 0.59 eV higher, is a pair of Se atoms 2.32 Å apart that share one Se1 site. Form G is 0.75 eV higher. Energies are counted from the interstitial's lowest form. The interstitial's lowest hops are one from form A to form A, of 1.73 Å along c, with its saddle at 0.18 eV; one from form B to form B, of 0.87 Å along c, at 0.38 eV; one from form F to form F, of 0.98 Å along c, at 0.60 eV; one from form D to form D, of 1.37 Å, at 0.65 eV; one from form E to form E, of 1.73 Å along c, at 0.65 eV. Of 80 candidate hops, 43 were followed to a saddle, and 19 of those proved to be several hops in a row. The search dropped 13 of the 80 beforehand, for lying over about 5 eV halfway or for sliding to another resting place. As the potential relaxes them, without DFT, the hops that it followed to a saddle cross the crystal along c at 0.78 eV. That figure doesn't count as a value. Every barrier, place, length and energy here, but the perfect crystal's, comes from structures that the learned potential relaxed and DFT didn't. In the supercell the potential has 0.76 eV for the saddle that limits its own easiest path, and on the same structures, with no atom moved, a second potential, PET-OMat, has 0.54 eV.", "The remaining notes are on the crystal's structure and ground state.", "In r²SCAN+rVV10, a gap as narrow as this crystal's is often half the real one, or less."]}, "run_times": {"this_calculation": ["The learned potential PET-MAD, relaxations and nudged elastic bands for an interstitial's hops, then single points of the smaller cell in PET-OMat (85 atoms, at least 43 paths, minima and saddles relaxed again with 169 atoms): 3.9 h on 16 vCPUs (Intel Xeon)."]}}